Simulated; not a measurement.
{"property": "migration barrier of a dopant or an impurity", "host": "CdTe", "host_structure": "zinc-blende", "guest": "Hf", "defect": "interstitial Hf", "charge": 4, "unpaired_electrons": 0, "choice_of_charge": "A rough first look in r²SCAN tried the charges +4, +3, +2, +1 and 0. This one was taken as the lowest of those over part of the gap. It needn't be the stable one at a given Fermi level.", "definition": "The highest point of the lowest path that was found on which the guest can travel without end in at least one direction, counted from the defect's lowest form (a form is a relaxed local minimum), at a fixed charge and spin. As for diffusion in equilibrium, the path needn't pass through that form, though a guest that starts there has to get out of it first. The guest may take a host atom's site while that atom stays beside it (within 3.3 Å for the lowest form, unless the path has a lower one, and about 4.7 Å on the way, or 0.3 Å more in the larger cell). It leaves out the energy to form the defect, and any trapping at others.", "method": "Plane-wave PAW DFT in our DFT code, on the host's r²SCAN lattice, with the supercell fixed and all atoms free. Forms were relaxed from many starts and joined by climbing-image elastic bands, in r²SCAN at 420 eV, in 64 sites with 2×2×2 k-points. The search then went on from its low forms and hops in 128 sites with one mean-value k-point. In all it took 66 relaxations and 42 bands in r²SCAN. r²SCAN's barrier is from single points on the deciding structures, at 520 eV with 2×2×2 k-points. HSE06's adds to each of those the change from r²SCAN to HSE06 in the 64-site cell, where both relaxed the forms and the bands. HSE06 had no search of its own. The barrier has no spin polarisation. Single points at 420 eV, with the searches' k-points, then tested the lowest form and the highest saddle against r²SCAN's triplet and, if that lay under 2.5 eV above, against a start with opposite spins. Warnings about magnetism can come from those. A charged cell has a uniform background, and no correction, which would nearly cancel in a barrier. There is no zero-point, thermal, spin–orbit or added dispersion term.", "known_errors": "Against measured barriers of interstitials, r²SCAN missed 13 in covalent semiconductors, mostly silicon, by 0.11 eV on average (at worst 0.75 too low); 5 of H, Li and He in TiO₂, SnO₂ and In₂O₃ by 0.42 eV on average (at worst 1.15 too low); and 10 loosely measured ones, most in nitrides, by 0.43 eV on average (at worst 1.15 too low). HSE06 did about as well. None was of a halogen or in HfO₂, ZrO₂ or Al₂O₃, and a measured barrier can include trapping or be along a harder direction. The search can miss a lower form or path. A second one, with other random starts and twice the effort, moved 3 of 97 barriers by over 0.1 eV. VASP, on the same structures, came within 0.02 eV of 18 r²SCAN barriers of closed-shell defects in hosts with a gap, on average, and 0.11 at worst.", "migration_barrier_eV": {"r2SCAN": 1.72, "HSE06": 1.86}, "r2SCAN_barrier_is_for_travel": "in all three dimensions", "directions": {"about": "These are r²SCAN's as relaxed, and those by extent count from form A. Directions and planes are in the conventional cell, and stand for their equivalents, which together may span more dimensions than one path does. All but the lowest had a lighter search, and so are upper bounds.", "r2SCAN_barriers_by_extent_of_travel_eV": {"in all three dimensions": 1.69}}, "path": {"about": "Structures and energies here are r²SCAN's as relaxed, before the final single points, and energies count from form A. A letter stands for all of a form's copies by symmetry, and a hop may be taken either way. Up to five of the lowest forms are listed, with those on the path. Other atoms than those named may lie well off their sites.", "forms": {"A": {"r2SCAN_energy_eV": 0.0, "is": "Hf between the sites. Nearest to the guest are 4 Te at 2.74 to 2.75 Å."}, "B": {"r2SCAN_energy_eV": 0.34, "is": "Hf on a site of Cd, with a displaced Cd atom 3.4 Å from it. Nearest to the guest are 4 Te at 2.74 to 2.77 Å and 1 Cd at 3.43 Å."}, "C": {"r2SCAN_energy_eV": 0.83, "is": "Hf between the sites. Nearest to the guest are 6 Te at 3.02 to 3.08 Å and 4 Cd at 3.25 to 3.27 Å."}, "D": {"r2SCAN_energy_eV": 1.14, "is": "Hf between the sites, with a displaced Cd atom 4.8 Å from it. Nearest to the guest are 4 Te at 2.81 to 3.13 Å, 2 Cd at 3.26 Å, 2 Te at 3.36 to 3.39 Å and 1 Cd at 3.50 Å."}}, "hops": [{"hop": 1, "between": ["C", "D"], "largest_moves": "Cd by 2.7 Å and Hf by 0.4 Å", "r2SCAN_energies_along_it_eV": [0.84, 0.88, 1.06, 1.21, 1.2, 1.16, 1.14]}, {"hop": 2, "between": ["D", "B"], "largest_moves": "Hf by 2.5 Å", "r2SCAN_energies_along_it_eV": [1.14, 1.31, 1.69, 1.19, 0.66, 0.38, 0.35], "is_the_highest": true}], "a_sequence_of_hops_that_repeats": [1, 2, 2, 1], "at_the_highest_saddle": "Nearest to the guest are 3 Te at 2.72 to 2.78 Å.", "r2SCAN_top_of_the_lowest_path_found_that_passes_through_A_as_relaxed_eV": 1.9, "in_HSE06": "Its value is from another path than this one, which comes close in r²SCAN."}, "r2SCAN_as_relaxed_by_sites_in_the_supercell_eV": {"64": 1.75, "128": 1.69, "64, for the larger cell's form and saddle": 1.75}, "structures": {"about": "The cells are the host's r²SCAN ones. The atoms are those within 4.5 Å of the guest, in Å from it, as r²SCAN relaxed them. The saddle needn't lie beside the lowest form.", "space_group": "F-43m (216)", "conventional_cell_ang": [[6.557, 0.0, 0.0], [0.0, 6.557, 0.0], [0.0, 0.0, 6.557]], "supercell_ang": [[0.0, 13.115, 13.115], [13.115, 0.0, 13.115], [13.115, 13.115, 0.0]], "lowest_form": ["Hf 0.00 0.00 0.00", "Te -1.59 -1.58 1.59", "Te -1.59 1.59 -1.58", "Te 1.59 1.59 1.59", "Te 1.59 -1.59 -1.59", "Cd -3.56 0.00 0.00", "Cd 0.01 3.56 0.00", "Cd 0.01 0.00 3.56", "Cd 0.01 -3.56 0.00", "Cd 0.01 0.00 -3.56", "Cd 3.57 0.00 0.00"], "highest_saddle": ["Hf 0.00 0.00 0.00", "Te 2.49 0.81 -0.72", "Te -0.78 -2.50 -0.73", "Te -0.89 0.93 2.46", "Cd -2.54 -0.90 -2.46", "Cd 0.93 2.59 -2.45", "Te 2.23 -2.20 2.16", "Cd -2.70 2.76 0.78", "Te -0.76 0.80 -3.88", "Te -4.03 0.79 -0.72", "Te -0.76 4.10 -0.74", "Cd 0.80 -0.76 4.13"]}, "warnings_in_any_run_including_those_set_aside": {"cutoff_below_recommended": "The cutoff of 420 eV is below the recommended 500 eV.", "changed_orbitals": "An atom's p, d or f electrons moved to other orbitals or atoms between two SCF runs.", "lost_moment": "An atom or the cell lost its initial magnetic moment.", "changed_spin": "The magnetic moment of an atom or the cell changed by 0.4 Bohr magnetons between two SCF runs.", "neb_end_point": "The last end point is at least 0.309 eV higher than another geometry on the same side of the energy maximum, so the barrier from this end point is underestimated."}, "run_times": ["a first look at one charge, with several r²SCAN relaxations side by side, in our DFT code (65 atoms): 2,498 s on 16 vCPUs (AMD EPYC).", "a stretch of the search, which is many r²SCAN relaxations and elastic bands, in our DFT code, 7 runs (65 to 129 atoms): 946 to 7,013 s each on 16 vCPUs (AMD EPYC).", "r²SCAN single point, in our DFT code, 2 runs (65 atoms): 110 to 196 s each on 16 vCPUs (AMD EPYC).", "r²SCAN single point, at the higher cutoff and on the finer mesh, in our DFT code, 3 runs (129 atoms): 358 to 466 s each on 16 vCPUs (AMD EPYC).", "relaxations in r²SCAN and then in HSE06, in our DFT code (65 atoms): 945 s on 16 vCPUs (AMD EPYC).", "elastic bands in r²SCAN and then in HSE06, with their ends' relaxations, in our DFT code, 2 runs (65 atoms): 1,451 to 2,402 s each on 32 vCPUs (AMD EPYC).", "HSE06 single point, in our DFT code (65 atoms): 679 s on 16 vCPUs (AMD EPYC).", "r²SCAN single points that test a closed shell against spin-polarised states, in our DFT code (129 atoms): 935 s on 16 vCPUs (AMD EPYC).", "r²SCAN and HSE06 single points that test a closed shell against spin-polarised states, in our DFT code, 2 runs (65 atoms): 4,110 to 4,471 s each on 16 vCPUs (AMD EPYC)."]}